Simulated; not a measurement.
{"material": "K₀.₅Ag₀.₅SbO₃/KTaO₃ on K₀.₅Ag₀.₅SbO₃(001)", "family": "junctions of perovskite oxides", "design": {"substrate": "K0.5Ag0.5SbO3", "face": "001", "first": "K0.5Ag0.5SbO3", "second": "KTaO3"}, "junction": "K₀.₅Ag₀.₅SbO₃/KTaO₃ on K₀.₅Ag₀.₅SbO₃(001)", "structure": "perovskite", "substrate": "K₀.₅Ag₀.₅SbO₃", "face": "(001)", "method": {"program": "dft", "version": "0.2.0 for most permittivities and relaxations of superlattices", "settings": "PAW at 520 eV. Each layer is relaxed in r²SCAN as a strained bulk crystal. Its band edges are those of a dielectric-dependent hybrid, which is PBE0 with its share of exact exchange set once to the inverse of the layer's electronic permittivity in r²SCAN. r²SCAN adds the shifts from a finer k-mesh and from spin–orbit coupling. The potentials at the atoms of an r²SCAN superlattice line up the two layers, whose middles are held while the interfaces relax, and the barriers are the mean of its two interfaces'."}, "check_against_measurements": {"summary": "The barrier for holes was compared with five measured junctions (Schafranek et al., 2011; Treske et al., 2015; Baniecki et al., 2017; Kim et al., 2019; Hoffmann et al., 2026), which are too few for a verdict. Two of the five are photoemission values that their authors think 0.3 and 0.4 eV too small, and two more junctions were left out since laboratories disagree. Its mean error was 0.58 eV in a value, more than the measured values' mean size of 0.34 eV, and 0.43 eV in a change between two junctions, which beats predicting no change (0.73 eV) only through one of the five. Two barriers calculated as 1.1 eV were measured as 0.16 and 0.30 eV, and one calculated as −0.54 eV as 0.15 eV. HSE06, which hadn't been chosen beforehand, did better on the same five, with 0.37 eV in a value and 0.16 eV in a change. The barrier for electrons did worse than predicting no change, with a mean error of 1.2 eV on six junctions, whose values were derived from valence offsets and gaps, or from tunnelling fits that their authors call underestimates (Kim et al., 2017 and 2019; Cho et al., 2021). Alloys and the gaps are unchecked.", "properties": {"barrier for holes": {"bar": "missed, with too few cases, an error in a change of 0.43 eV, against a bar of 0.35 and 0.73 for predicting no change, and an error in a value of 0.58 eV, against a bar of 0.17", "least_change_taken_as_resolved": "0.75 eV"}}, "failed": {"barrier for electrons": "an error in a change of 0.83 eV, against a bar of 0.13 and 0.27 for predicting no change"}}, "warnings": "An alloy is one small ordered cell, the interfaces are undoped, and the atoms don't vibrate. Whether a layer could be grown, or would relax its strain, separate or take another structure, is untested. Each bulk layer keeps a centre of inversion, so a ferroelectric is calculated unpolarised. The superlattice's free planes can polarise. In five junctions with a titanate, barring their moves in the plane changed the r²SCAN line-up by up to 0.05 eV. Relaxed in the DFT code's r²SCAN, eleven alloys' lattice constants lay from 0.1% below to 0.8% above the interpolated ones, so an alloy's strains can be out by that much. Two B cations in equal amounts are in rock-salt order, whose gap may be far from a random alloy's. The layers share an AO plane at one interface and a BO₂ plane at the other, and the barriers are the mean of the two. Those planes leave no charge even where the cations' valences differ, so any electron gas is left out.", "definitions": "The barrier for electrons is the second layer's conduction edge less the first's, and that for holes is the first's valence edge less the second's. Of the four methods, the last is the result, and the only one that the check against measurements speaks of. The substrate only sets the lattice in the plane. Strain is positive under tension, against a lattice that in an alloy is interpolated linearly between calculated ones.", "barriers_from_the_first_layer_into_the_second_eV": {"r²SCAN": {"electrons": 1.804, "holes": 0.593}, "HSE06": {"electrons": 2.224, "holes": 0.37}, "dielectric-dependent hybrid": {"electrons": 2.221, "holes": 0.578}, "that hybrid with spin–orbit coupling": {"electrons": 2.064, "holes": 0.636}}, "calculated_alignment": "straddling (type I)", "layers": [{"material": "K₀.₅Ag₀.₅SbO₃", "is_an_ordered_model_of_an_alloy": true, "strains_along_the_cell_vectors_in_the_plane_percent": [0.0, 0.0], "principal_strains_in_the_plane_percent": [-0.0, -0.0], "strain_along_the_growth_percent": 0.25, "mean_bonds_A": {"Sb–O": 1.996}, "mean_B_O_B_angles_degrees": {"in the plane": 162.1, "across the plane": 160.6}, "electronic_permittivity_r2scan": 5.58, "share_of_exact_exchange": 0.179, "orbitals_of_the_edges_r2scan": {"valence": {"O 2p": 0.376, "Ag 4d": 0.616}, "conduction": {"O 2s": 0.127, "O 2p": 0.5, "Sb 5s": 0.22, "K 4s": 0.025, "Ag 5s": 0.034, "Ag 4d": 0.091}}, "gap_eV": {"r²SCAN": 0.267, "HSE06": 1.027, "dielectric-dependent hybrid": 1.172, "that hybrid with spin–orbit coupling": 1.126}, "structure_before_relaxing_A": {"symbols": ["O", "O", "O", "O", "O", "O", "O", "O", "O", "O", "O", "O", "Sb", "Sb", "Sb", "Sb", "K", "Ag", "K", "Ag"], "cell": [[5.564, 0.0, 0.0], [0.0, 5.564, 0.0], [0.0, 0.0, 7.868]], "positions": [[1.2519, 1.5301, -0.196717], [4.0339, 1.2519, 0.196717], [1.5301, 4.3121, -0.196717], [4.3121, 4.0339, 0.196717], [0.278176, 0.0, 1.967], [2.503824, 2.782, 1.967], [1.2519, 1.5301, 4.130717], [4.0339, 1.2519, 3.737283], [1.5301, 4.3121, 4.130717], [4.3121, 4.0339, 3.737283], [-0.278176, 0.0, 5.901], [3.060176, 2.782, 5.901], [0.0, 0.0, 0.0], [2.782, 2.782, 0.0], [0.0, 0.0, 3.934], [2.782, 2.782, 3.934], [2.782, 0.0, 1.967], [0.0, 2.782, 1.967], [2.782, 0.0, 5.901], [0.0, 2.782, 5.901]]}, "structure_after_relaxing_A": {"symbols": ["O", "O", "O", "O", "O", "O", "O", "O", "O", "O", "O", "O", "Sb", "Sb", "Sb", "Sb", "K", "Ag", "K", "Ag"], "cell": [[5.564, 0.0, 0.0], [0.0, 5.564, 0.0], [0.0, 0.0, 7.887841]], "positions": [[1.233037, 1.548893, 7.561528], [4.014422, 1.232398, -7.8e-05], [1.549578, 4.331602, 7.887919], [4.330963, 4.015107, 0.326314], [0.161782, 0.296736, 1.97196], [2.485381, 2.620126, 1.97196], [1.233037, 1.548893, 4.270234], [4.014422, 1.232398, 3.943999], [1.549578, 4.331602, 3.943843], [4.330963, 4.015107, 3.617607], [5.402218, -0.296736, 5.915881], [3.078619, 2.943874, 5.915881], [0.0, 0.0, -0.0], [2.782, 2.782, -0.0], [0.0, 0.0, 3.943921], [2.782, 2.782, 3.943921], [2.813848, -0.031804, 1.97196], [0.02595, 2.756037, 1.97196], [2.750152, 0.031804, 5.915881], [-0.02595, 2.807963, 5.915881]]}}, {"material": "KTaO₃", "is_an_ordered_model_of_an_alloy": false, "strains_along_the_cell_vectors_in_the_plane_percent": [-1.4, -1.4], "principal_strains_in_the_plane_percent": [-1.4, -1.4], "strain_along_the_growth_percent": 0.52, "mean_bonds_A": {"Ta–O": 1.98}, "mean_B_O_B_angles_degrees": {"in the plane": 179.9, "across the plane": 180.0}, "electronic_permittivity_r2scan": 4.87, "share_of_exact_exchange": 0.205, "orbitals_of_the_edges_r2scan": {"valence": {"O 2p": 1.0}, "conduction": {"Ta 5d": 1.0}}, "gap_eV": {"r²SCAN": 2.664, "HSE06": 3.621, "dielectric-dependent hybrid": 3.972, "that hybrid with spin–orbit coupling": 3.826}, "structure_before_relaxing_A": {"symbols": ["O", "O", "O", "O", "O", "O", "O", "O", "O", "O", "O", "O", "Ta", "Ta", "Ta", "Ta", "K", "K", "K", "K"], "cell": [[5.564, 0.0, 0.0], [0.0, 5.564, 0.0], [0.0, 0.0, 8.04779]], "positions": [[1.2519, 1.5301, -0.201205], [4.0339, 1.2519, 0.201205], [1.5301, 4.3121, -0.201205], [4.3121, 4.0339, 0.201205], [0.278186, 0.0, 2.011948], [2.503814, 2.782, 2.011948], [1.2519, 1.5301, 4.2251], [4.0339, 1.2519, 3.82269], [1.5301, 4.3121, 4.2251], [4.3121, 4.0339, 3.82269], [-0.278186, 0.0, 6.035843], [3.060186, 2.782, 6.035843], [0.0, 0.0, 0.0], [2.782, 2.782, 0.0], [0.0, 0.0, 4.023895], [2.782, 2.782, 4.023895], [2.782, 0.0, 2.011948], [0.0, 2.782, 2.011948], [2.782, 0.0, 6.035843], [0.0, 2.782, 6.035843]]}, "structure_after_relaxing_A": {"symbols": ["O", "O", "O", "O", "O", "O", "O", "O", "O", "O", "O", "O", "Ta", "Ta", "Ta", "Ta", "K", "K", "K", "K"], "cell": [[5.564, 0.0, 0.0], [0.0, 5.564, 0.0], [0.0, 0.0, 8.021435]], "positions": [[1.389737, 1.392251, 8.020857], [4.171737, 1.389749, 0.000578], [1.392263, 4.174251, 8.020857], [4.174263, 4.171749, 0.000578], [0.000682, 0.000157, 2.005359], [2.781318, 2.782157, 2.005359], [1.389737, 1.392251, 4.011295], [4.171737, 1.389749, 4.01014], [1.392263, 4.174251, 4.011295], [4.174263, 4.171749, 4.01014], [5.563318, -0.000157, 6.016076], [2.782682, 2.781843, 6.016076], [0.0, 0.0, 0.0], [2.782, 2.782, 0.0], [0.0, 0.0, 4.010718], [2.782, 2.782, 4.010718], [2.781973, 1.8e-05, 2.005359], [2.7e-05, 2.782018, 2.005359], [2.782027, -1.8e-05, 6.016076], [-2.7e-05, 2.781982, 6.016076]]}}], "superlattice": {"thicknesses_A": {"K₀.₅Ag₀.₅SbO₃": 21.7, "KTaO₃": 26.1}, "atoms_held": [1, 3, 6, 8, 11, 14, 17, 20, 23, 26, 29, 31, 34, 36, 39, 42, 45, 48, 51, 53, 56, 59, 63, 66, 70, 73, 76, 79, 82, 85, 89, 92, 95, 98, 102, 105, 108, 111, 115, 118], "structure_before_relaxing_A": {"symbols": ["O", "O", "O", "O", "O", "O", "O", "O", "O", "O", "O", "O", "O", "O", "O", "O", "O", "O", "O", "O", "O", "O", "O", "O", "O", "O", "O", "O", "O", "O", "O", "O", "O", "Sb", "Sb", "Sb", "Sb", "Sb", "Sb", "Sb", "Sb", "Sb", "Sb", "Sb", "K", "K", "K", "Ag", "Ag", "Ag", "K", "K", "Ag", "Ag", "Ag", "O", "O", "O", "O", "O", "O", "O", "O", "O", "O", "O", "O", "O", "O", "O", "O", "O", "O", "O", "O", "O", "O", "O", "O", "O", "O", "O", "O", "O", "O", "O", "O", "O", "O", "O", "O", "O", "O", "O", "Ta", "Ta", "Ta", "Ta", "Ta", "Ta", "Ta", "Ta", "Ta", "Ta", "Ta", "Ta", "Ta", "K", "K", "K", "K", "K", "K", "K", "K", "K", "K", "K", "K", "K"], "cell": [[5.564, 0.0, 0.0], [0.0, 5.564, 0.0], [0.0, 0.0, 47.761226]], "positions": [[1.233037, 1.548893, 47.434913], [1.233037, 1.548893, 7.561528], [1.233037, 1.548893, 15.449369], [4.014422, 1.232398, 7.887763], [4.014422, 1.232398, 15.775604], [1.549578, 4.331602, 7.8e-05], [1.549578, 4.331602, 7.887919], [1.549578, 4.331602, 15.77576], [4.330963, 4.015107, 8.214155], [4.330963, 4.015107, 16.101996], [0.161782, 0.296736, 1.97196], [0.161782, 0.296736, 9.859801], [0.161782, 0.296736, 17.747642], [2.485381, 2.620126, 1.97196], [2.485381, 2.620126, 9.859801], [2.485381, 2.620126, 17.747642], [1.233037, 1.548893, 4.270234], [1.233037, 1.548893, 12.158075], [1.233037, 1.548893, 20.045916], [4.014422, 1.232398, 3.943999], [4.014422, 1.232398, 11.83184], [4.014422, 1.232398, 19.719681], [1.549578, 4.331602, 3.943843], [1.549578, 4.331602, 11.831684], [1.549578, 4.331602, 19.719525], [4.330963, 4.015107, 3.617607], [4.330963, 4.015107, 11.505448], [4.330963, 4.015107, 19.393289], [5.402218, 5.267264, 5.915881], [5.402218, 5.267264, 13.803722], [3.078619, 2.943874, 5.915881], [3.078619, 2.943874, 13.803722], [3.078619, 2.943874, 21.691563], [0.0, 0.0, -0.0], [0.0, 0.0, 7.887841], [0.0, 0.0, 15.775682], [2.782, 2.782, 7.887841], [2.782, 2.782, 15.775682], [0.0, 0.0, 3.943921], [0.0, 0.0, 11.831762], [0.0, 0.0, 19.719603], [2.782, 2.782, 3.943921], [2.782, 2.782, 11.831762], [2.782, 2.782, 19.719603], [2.813848, 5.532196, 1.97196], [2.813848, 5.532196, 9.859801], [2.813848, 5.532196, 17.747642], [0.02595, 2.756037, 1.97196], [0.02595, 2.756037, 9.859801], [0.02595, 2.756037, 17.747642], [2.750152, 0.031804, 5.915881], [2.750152, 0.031804, 13.803722], [5.53805, 2.807963, 5.915881], [5.53805, 2.807963, 13.803722], [5.53805, 2.807963, 21.691563], [1.389737, 1.392251, 23.696343], [1.389737, 1.392251, 31.717778], [1.389737, 1.392251, 39.739213], [4.171737, 1.389749, 23.697499], [4.171737, 1.389749, 31.718934], [4.171737, 1.389749, 39.740369], [4.171737, 1.389749, 0.000578], [1.392263, 4.174251, 23.696343], [1.392263, 4.174251, 31.717778], [1.392263, 4.174251, 39.739213], [4.174263, 4.171749, 23.697499], [4.174263, 4.171749, 31.718934], [4.174263, 4.171749, 39.740369], [4.174263, 4.171749, 0.000578], [0.000682, 0.000157, 25.70228], [0.000682, 0.000157, 33.723715], [0.000682, 0.000157, 41.74515], [2.781318, 2.782157, 25.70228], [2.781318, 2.782157, 33.723715], [2.781318, 2.782157, 41.74515], [1.389737, 1.392251, 27.708216], [1.389737, 1.392251, 35.729651], [1.389737, 1.392251, 43.751086], [4.171737, 1.389749, 27.707061], [4.171737, 1.389749, 35.728496], [4.171737, 1.389749, 43.749931], [1.392263, 4.174251, 27.708216], [1.392263, 4.174251, 35.729651], [1.392263, 4.174251, 43.751086], [4.174263, 4.171749, 27.707061], [4.174263, 4.171749, 35.728496], [4.174263, 4.171749, 43.749931], [5.563318, 5.563843, 21.691562], [5.563318, 5.563843, 29.712997], [5.563318, 5.563843, 37.734432], [5.563318, 5.563843, 45.755867], [2.782682, 2.781843, 29.712997], [2.782682, 2.781843, 37.734432], [2.782682, 2.781843, 45.755867], [0.0, 0.0, 23.696921], [0.0, 0.0, 31.718356], [0.0, 0.0, 39.739791], [2.782, 2.782, 23.696921], [2.782, 2.782, 31.718356], [2.782, 2.782, 39.739791], [2.782, 2.782, -0.0], [0.0, 0.0, 27.707639], [0.0, 0.0, 35.729074], [0.0, 0.0, 43.750509], [2.782, 2.782, 27.707639], [2.782, 2.782, 35.729074], [2.782, 2.782, 43.750509], [2.781973, 1.8e-05, 25.70228], [2.781973, 1.8e-05, 33.723715], [2.781973, 1.8e-05, 41.74515], [2.7e-05, 2.782018, 25.70228], [2.7e-05, 2.782018, 33.723715], [2.7e-05, 2.782018, 41.74515], [2.782027, 5.563982, 21.691562], [2.782027, 5.563982, 29.712997], [2.782027, 5.563982, 37.734432], [2.782027, 5.563982, 45.755867], [5.563973, 2.781982, 29.712997], [5.563973, 2.781982, 37.734432], [5.563973, 2.781982, 45.755867]]}, "structure_after_relaxing_A": {"symbols": ["O", "O", "O", "O", "O", "O", "O", "O", "O", "O", "O", "O", "O", "O", "O", "O", "O", "O", "O", "O", "O", "O", "O", "O", "O", "O", "O", "O", "O", "O", "O", "O", "O", "Sb", "Sb", "Sb", "Sb", "Sb", "Sb", "Sb", "Sb", "Sb", "Sb", "Sb", "K", "K", "K", "Ag", "Ag", "Ag", "K", "K", "Ag", "Ag", "Ag", "O", "O", "O", "O", "O", "O", "O", "O", "O", "O", "O", "O", "O", "O", "O", "O", "O", "O", "O", "O", "O", "O", "O", "O", "O", "O", "O", "O", "O", "O", "O", "O", "O", "O", "O", "O", "O", "O", "O", "Ta", "Ta", "Ta", "Ta", "Ta", "Ta", "Ta", "Ta", "Ta", "Ta", "Ta", "Ta", "Ta", "K", "K", "K", "K", "K", "K", "K", "K", "K", "K", "K", "K", "K"], "cell": [[5.564, 0.0, 0.0], [0.0, 5.564, 0.0], [0.0, 0.0, 47.761226]], "positions": [[1.401694, 1.381232, 47.633298], [1.233037, 1.548893, 7.561528], [1.230065, 1.552016, 15.456365], [4.014422, 1.232398, 7.887763], [4.010507, 1.228096, 15.777749], [1.393566, 4.180249, -0.014016], [1.549578, 4.331602, 7.887919], [1.554166, 4.335686, 15.777898], [4.330963, 4.015107, 8.214155], [4.33624, 4.00985, 16.105832], [0.105992, 0.228572, 1.968087], [0.161782, 0.296736, 9.859801], [0.150766, 0.285731, 17.752743], [2.639197, 2.684382, 1.978458], [2.485381, 2.620126, 9.859801], [2.496664, 2.631386, 17.753114], [1.220258, 1.561918, 4.218124], [1.233037, 1.548893, 12.158075], [1.203639, 1.578513, 20.020919], [4.003562, 1.213722, 3.947453], [4.014422, 1.232398, 11.83184], [3.993718, 1.220168, 19.741755], [1.566247, 4.343323, 3.920641], [1.549578, 4.331602, 11.831684], [1.562033, 4.353141, 19.741683], [4.358902, 3.99423, 3.638729], [4.330963, 4.015107, 11.505448], [4.34819, 3.998053, 19.469181], [5.412975, 5.271174, 5.915411], [5.402218, 5.267264, 13.803722], [3.069275, 2.941448, 5.915472], [3.078619, 2.943874, 13.803722], [2.93252, 2.87398, 21.701138], [0.005818, 0.003318, -0.017093], [0.0, 0.0, 7.887841], [-4.3e-05, -0.000547, 15.778241], [2.782, 2.782, 7.887841], [2.782592, 2.782111, 15.778408], [-0.000725, -0.004055, 3.941281], [0.0, 0.0, 11.831762], [0.000335, 0.006561, 19.727394], [2.789318, 2.783142, 3.945331], [2.782, 2.782, 11.831762], [2.775492, 2.781864, 19.728097], [2.806809, 5.548929, 1.926859], [2.813848, 5.532196, 9.859801], [2.817718, 5.528449, 17.759407], [0.023073, 2.759466, 1.96497], [0.02595, 2.756037, 9.859801], [0.023179, 2.758402, 17.756388], [2.745414, 0.033537, 5.912135], [2.750152, 0.031804, 13.803722], [5.541963, 2.805506, 5.91533], [5.53805, 2.807963, 13.803722], [5.540461, 2.802717, 21.721429], [1.380593, 1.401905, 23.631963], [1.389737, 1.392251, 31.717778], [1.390222, 1.390698, 39.735367], [4.170138, 1.389358, 23.712146], [4.171737, 1.389749, 31.718934], [4.173019, 1.390775, 39.739182], [4.171511, 1.388368, -0.038784], [1.393968, 4.177536, 23.712544], [1.392263, 4.174251, 31.717778], [1.390182, 4.173532, 39.739811], [4.158721, 4.187761, 23.797817], [4.174263, 4.171749, 31.718934], [4.172972, 4.173543, 39.743488], [4.188427, 4.164547, 0.06967], [0.026629, 0.02305, 25.697223], [0.000682, 0.000157, 33.723715], [0.004572, 0.007608, 41.749341], [2.758907, 2.7553, 25.696328], [2.781318, 2.782157, 33.723715], [2.775615, 2.77518, 41.741775], [1.391151, 1.390918, 27.722691], [1.389737, 1.392251, 35.729651], [1.390486, 1.391819, 43.765158], [4.173456, 1.390672, 27.704717], [4.171737, 1.389749, 35.728496], [4.171177, 1.391951, 43.747016], [1.391421, 4.172285, 27.704928], [1.392263, 4.174251, 35.729651], [1.39018, 4.172926, 43.740675], [4.173087, 4.172622, 27.687816], [4.174263, 4.171749, 35.728496], [4.171584, 4.172704, 43.721548], [5.472108, 5.413982, 21.70126], [5.560088, 5.559743, 29.710702], [5.563318, 5.563843, 37.734432], [5.534347, 5.529852, 45.747924], [2.786604, 2.78552, 29.710603], [2.782682, 2.781843, 37.734432], [2.805, 2.818417, 45.752744], [-0.011893, -0.004402, 23.694296], [0.0, 0.0, 31.718356], [-4.8e-05, 0.000648, 39.73963], [2.784199, 2.791825, 23.69579], [2.782, 2.782, 31.718356], [2.781297, 2.781653, 39.740577], [2.773618, 2.768772, -0.009872], [0.001595, 0.000977, 27.703495], [0.0, 0.0, 35.729074], [-0.002001, -0.001254, 43.749834], [2.780784, 2.780102, 27.70466], [2.782, 2.782, 35.729074], [2.782678, 2.784521, 43.748261], [2.779079, 0.002245, 25.70543], [2.781973, 1.8e-05, 33.723715], [2.781114, 0.0006, 41.744062], [4.6e-05, 2.78132, 25.695905], [2.7e-05, 2.782018, 33.723715], [-0.00055, 2.782191, 41.744442], [2.759987, 5.585431, 21.752657], [2.782524, 5.56331, 29.711179], [2.782027, 5.563982, 37.734432], [2.783598, 5.56095, 45.738696], [5.563801, 2.782093, 29.710785], [5.563973, 2.781982, 37.734432], [5.561938, 2.782908, 45.749488]]}}, "run_times": ["r²SCAN relaxation of a strained layer in the DFT code, 4 runs (20 atoms): 25 to 95 s each on 16 vCPUs (AMD EPYC, Intel Xeon).", "r²SCAN bands and permittivity of a strained layer in the DFT code, 2 runs (20 atoms): 69 to 72 s each on 16 vCPUs (AMD EPYC).", "r²SCAN, HSE06, dielectric-dependent hybrid and spin–orbit levels of a strained layer in the DFT code, 2 runs (20 atoms): 184 to 275 s each on 16 vCPUs (AMD EPYC, Intel Xeon).", "r²SCAN relaxation of the superlattice (120 atoms): 189 s on 16 vCPUs (AMD EPYC)."]}